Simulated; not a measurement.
{"formula": "C2H12N2O7P2", "space_group": "P-1", "property": "effective masses", "method": {"name": "r²SCAN+rVV10 without spin–orbit coupling or phonons, as the bare bands' conductivity masses, averaged over each edge's carriers at 300 K", "program": "The DFT code and BoltzTraP2 26.3.1"}, "notes": ["A carrier's mass is the harmonic mean over directions.", "The distance to the next band is the least at one k-point, among the states within 0.1 eV of the edge.", "Values are capped at 50 mₑ. A heavier mass is only rough, and the interpolation's noise can make it far too light.", "Coordinates of k are in the reciprocal axes of the conventional cell.", "The remaining notes are on the crystal's structure and ground state.", "In a crystal of molecules, the gap in r²SCAN+rVV10 was typically 35 to 45% narrower than by G₀W₀ in our tests."], "caution": "Some of these results are doubtful; see the notes after them.", "structure": {"cell": {"a": 6.08, "b": 7.492, "c": 9.93, "alpha": 91.7, "beta": 103.74, "gamma": 101.29}, "sites": [["C", "2i", 0.1262, 0.2568, 0.1908], ["C", "2i", 0.1742, 0.278, 0.3473], ["H", "2i", 0.0596, 0.7623, 0.8513], ["H", "2i", 0.0607, 0.1681, 0.3823], ["H", "2i", 0.1415, 0.407, 0.3834], ["H", "2i", 0.1484, 0.5249, 0.1458], ["H", "2i", 0.2172, 0.8066, 0.3596], ["H", "2i", 0.1856, 0.1403, 0.1555], ["H", "2i", 0.2189, 0.4017, 0.028], ["H", "2i", 0.4085, 0.4692, 0.1854], ["H", "2i", 0.41, 0.8242, -0.013], ["H", "2i", 0.4354, 0.289, 0.5239], ["H", "2i", 0.4478, 0.1416, 0.3955], ["H", "2i", 0.4635, 0.6305, 0.6109], ["P", "2i", 0.1497, 0.3109, 0.724], ["P", "2i", 0.4588, 0.0608, 0.7963], ["O", "2i", 0.0826, 0.7377, 0.3932], ["O", "2i", 0.1125, 0.3927, 0.8539], ["O", "2i", 0.2058, 0.1103, 0.7543], ["O", "2i", 0.3368, 0.416, 0.6646], ["O", "2i", 0.3951, 0.7914, 0.0847], ["O", "2i", 0.4235, 0.8715, 0.8439], ["O", "2i", 0.4394, 0.9192, 0.3283], ["N", "2i", 0.237, 0.4227, 0.1348], ["N", "2i", 0.4171, 0.2695, 0.4183]], "relaxed_in": "r²SCAN+rVV10", "starting_structure": "a measured one from the Crystallography Open Database"}, "values": {"electron_mass_mₑ": 0.76, "electron_masses_by_direction_mₑ": {"at 17° from the normal to the ab plane": 0.64, "at 11° from a": 0.81, "at 17° from the normal to the ac plane": 0.87}, "electron_density_of_states_mass_mₑ": 0.75, "effective_density_of_conduction_states_at_300_K_per_cm3": 1.6e+19, "conduction_bottom_at": "Γ", "distance_to_the_next_conduction_band_eV": 1.14, "hole_mass_mₑ": 11, "hole_masses_by_direction_mₑ": {"at 20° from [10−1]": 4.8, "at 15° from [111]": 22, "at 18° from [1−11]": "over 50"}, "hole_density_of_states_mass_mₑ": 12, "effective_density_of_valence_states_at_300_K_per_cm3": 1.1e+21, "valence_top_at": "zone-boundary point k = (0, 0.5, −0.5)", "distance_to_the_next_valence_band_eV": 0.0}, "ground_state": {"method": "r²SCAN+rVV10", "program": "dft", "energy_above_hull_meV_per_atom": 47, "magnetic_order": "none"}, "notes_on_the_results": {"notes": ["Holes, whose edge lies at the zone-boundary point k = (0, 0.5, −0.5): 4.80 mₑ at 20° from [10−1], 22.1 at 15° from [111] and 53 at 18° from [1−11], with a harmonic mean of 11.0. Their density-of-states mass, with all bands and valleys, is 12.4 mₑ. At the edge's own wavevector, the next band lies 0.11 eV lower. Among the states within 0.1 eV of the edge, that vertical distance falls to zero.", "A check of the slopes at some points suggests that the interpolation makes the holes about 9% too heavy."], "on_the_method": {"known_error": "We have no test on crystals of molecules or on bands as narrow as its holes', whose masses depend strongly on the functional, and whose real carriers often hop as small polarons."}}, "run_times": {"this_property": ["r²SCAN+rVV10 single point with band energies, 6 runs (50 atoms, 24 k-points): from 7 s (bands at 1 k-point) to 28 s (bands at 320 k-points) on 16 vCPUs (AMD EPYC), summing to 2.2 min.", "BoltzTraP2, band interpolation and Boltzmann transport (50 atoms, 8 bands, 603 irreducible k-points): 11 s on 4 vCPUs (AMD EPYC).", "Together these used 36 vCPU-minutes."]}}